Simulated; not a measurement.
{"formula": "BaGa2Se4", "space_group": "Cccm", "property": "self-trapping of a carrier as a small polaron", "of": {"carrier": "hole"}, "method": {"name": "r²SCAN+rVV10 supercell at one k-point, searched from several distortions in PBEsol, with the carrier's self-interaction avoided by taking its energy from an orbital of the distorted, neutral cell and its forces from a run with a twentieth of it", "program": "VASP 6.6.1, with our DFT code for the permittivities", "known_error": "In 34 cases in oxides and halides, of which only three were free holes, it agreed with measurement on whether a carrier traps itself."}, "notes": ["A starting distortion around a single atom was calculated for Se, and for no other element.", "The remaining notes are on the crystal's structure and ground state.", "The gap in r²SCAN+rVV10 is typically 20 to 30% too narrow, by our tests."], "values": {"trapping_energy_eV": 0.0}, "structure": {"cell": {"a": 6.269, "b": 11.285, "c": 11.334}, "sites": [["Ba", "4a", 0, 0, 0.25], ["Ga", "8l", 0.0007, 0.2573, 0], ["Se", "8k", 0.25, 0.25, 0.163], ["Se", "8l", 0.2405, 0.9131, 0]], "relaxed_in": "r²SCAN+rVV10", "starting_structure": "a calculated one from the Materials Project"}, "ground_state": {"method": "r²SCAN+rVV10", "program": "our DFT code", "energy_above_hull_meV_per_atom": 0, "magnetic_order": "none"}, "notes_on_the_results": {"notes": ["The supercell has 56 atoms, and its images lie 12.5 Å apart. In that cell, at one mean-value k-point, away from Γ, VASP relaxed four starting distortions with PBEsol, in which none bound the hole, and then the likeliest of them with r²SCAN+rVV10. In r²SCAN+rVV10, at that k-point, the undistorted cell's highest filled orbital is 90% on Se and 8% on Ga, counting only what lies within spheres about the atoms.", "No self-trapped hole was found. From the likeliest starting structure it spread too far to count as localised in both functionals, even when the forces that it exerts on the atoms were artificially increased. So the trapping energy is given as 0. A large polaron, wider than the cell, isn't ruled out."]}, "run_times": {"this_property": ["Our DFT code, r²SCAN single point, 2 runs (14 atoms): 8 s (24 k-points) and 24 s (108 k-points) on 4 vCPUs.", "Our DFT code, r²SCAN single point with band energies, 3 runs (14 atoms, 24 k-points): from 9 s (bands at 6 k-points) to 20 s (bands at 50 k-points) on 4 vCPUs, summing to 45 s.", "Our DFT code, r²SCAN DFPT Γ-point phonons, permittivity and Born charges with their ground state (14 atoms, 48 k-points, further k-points of its own for the field's response): 2.1 min on 16 vCPUs (Intel Xeon).", "pydefect, finite-size charge corrections, 3 runs: 2 s each on 4 vCPUs (Intel Xeon), summing to 6 s."]}}